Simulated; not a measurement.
{"formula": "Ga2SiS", "space_group": "I-42d", "property": "point defect", "of": {"defect": "N on S's site"}, "method": {"name": "r²SCAN supercell at one k-point, searched from several starting structures in PBEsol, corrected for its size, and set against HSE06's band edges", "program": "VASP 6.6.1, with our DFT code for the band edges and the permittivity, and pydefect 0.10.1 for the correction", "known_error": "Twenty-four acceptors' levels were 0.26 eV from measured ones on average, and mostly too deep; formation energies were 0.5 eV off for Schottky and Frenkel pairs, nearly all in halides, and a like calculation of neutral oxygen vacancies was 0.8 eV off."}, "notes": ["Charges from +1 to −1 were calculated, in a supercell of 48 atoms whose images lie 10.4 Å apart. There, at one mean-value k-point, away from Γ, VASP relaxed ten defect structures with PBEsol, and then, with r²SCAN, the best at each charge that the defect held. A relaxation stops, often at its first step in the second functional, once it is predicted to gain under 4 meV more in the first or 8 meV in the second, and that gain is counted. One that runs out of steps may have up to 50 meV left. The size correction (after Kumagai and Oba) uses a static permittivity of 13.5 to 14.8 by axis.", "Only the nearest neighbours are listed, so longer bonds may be left out.", "The remaining notes are on the crystal's structure and ground state.", "The gap in r²SCAN is typically 20 to 30% too narrow, by our tests."], "caution": "Some of these results are doubtful; see the notes after them.", "values": {"host_band_gap_eV": 2.12, "stable_charges": [0, -1], "transition_levels": [{"charges": "0/-1", "above_valence_band_eV": 0.04, "below_conduction_band_eV": 2.07, "kind": "shallow acceptor"}], "formation_energy_with_fermi_level_at_valence_band_top_eV": {"0": 3.11, "-1": 3.16}, "formation_energy_with_fermi_level_in_mid_gap_eV": 2.1, "growth_for_these_energies": {"favours_the_defect": "most", "chemical_potentials_from_elements_at_0_K_eV": {"N": -2.25, "S": -1.55}, "in_equilibrium_with": ["the phases into which the crystal would decompose, in its place", "elemental Ga", "elemental Si", "solid GaS from the Materials Project", "solid Si₃N₄ from the Materials Project"]}}, "structure": {"cell": {"a": 5.536, "c": 11.236}, "sites": [["Ga", "8d", 0.2392, 0.25, 0.125], ["Si", "4a", 0, 0, 0], ["S", "4b", 0, 0, 0.5]], "relaxed_in": "r²SCAN", "starting_structure": "a calculated one from the Alexandria database"}, "ground_state": {"method": "r²SCAN", "program": "our DFT code", "energy_above_hull_meV_per_atom": 51, "magnetic_order": "none"}, "notes_on_the_results": {"notes": ["Aligned by the mean electrostatic potential, HSE06's valence-band top lies 0.23 eV below r²SCAN's, and its conduction-band bottom 0.19 eV above r²SCAN's, whose gap is 1.70 eV with the supercell's settings. Unless it is said below, a deep level stays put while those edges move, so its depth changes by that edge's shift.", "The level (0/−1) is shallow: no deeper state of its hole was found by a search that began in PBEsol, and a hydrogen-like model with a calculated band mass of 0.63 free-electron masses binds it by roughly 0.044 eV.", "At a charge of −1, it has 4 Ga at 2.04 Å, where S had 4 Ga at 2.44 Å.", "These energies put the crystal 51 meV per atom above its competing phases of other formulas, so it is taken as level with them, which narrows the chemical potentials' range or fixes them.", "With the Fermi level at the valence-band top, the formation energy is 5.24 eV at a charge of +1. By these runs that charge is never stable, and in a larger cell the defect may not keep it.", "N₂ is taken as no richer than at 1000 K and 1 bar, and all else is at 0 K. No growth is in equilibrium with so unstable a crystal. Its own atoms' chemical potentials are on average 0.05 eV higher than those that are used, and one element's may be many times that, which would shift the formation energies, but not the levels."]}, "run_times": {"this_property": ["Our DFT code, r²SCAN single point (8 atoms, 75 k-points): 6 s on 4 vCPUs (AMD EPYC).", "Our DFT code, HSE06 single point with band energies (8 atoms, 75 k-points, bands at 2 k-points): 42 s on 16 vCPUs (AMD EPYC).", "Our DFT code, r²SCAN single point with band energies (8 atoms, 147 k-points, bands at 4 k-points): 6 s on 4 vCPUs (Intel Xeon 6975P-C).", "Our DFT code, r²SCAN DFPT Γ-point phonons, permittivity and Born charges with their ground state (8 atoms, 5×5×5 k-mesh, 9×9×9 k-mesh for the density and further k-points of its own for the field's response): 46 s on 16 vCPUs (AMD EPYC).", "pydefect, finite-size charge corrections, 9 runs: 2 to 4 s each on 4 vCPUs, summing to 26 s.", "Its runs, timed or not, include those on the perfect crystal, and any on an element, but not those behind its hull of competing phases."]}}